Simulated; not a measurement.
{"formula": "RbMnInCl4", "space_group": "P2_1/m", "property": "Bader charges", "method": {"name": "r²SCAN+U+rVV10 (U = 1.7 eV on Mn), with Bader's analysis of the density", "program": "our DFT code", "known_error": "In our tests on over 100 crystals, our DFT code's and VASP's mean charges of an element differed by 0.01 e in the median, and by about 0.3 e at most, in perchlorates, where our DFT code's match a calculation with all the electrons."}, "notes": ["A Bader charge is not an oxidation state: in a salt it's usually smaller, and in an alloy it also counts how the atoms share the space.", "Our own script averages the atoms' charges, and gives any maximum of the density on a bond between two like atoms of a non-metal or metalloid to those atoms.", "The remaining notes are on the crystal's structure and ground state.", "In our tests on five chlorides and bromides, the gap in r²SCAN with a U was up to 1.5 eV too narrow.", "r²SCAN+U+rVV10 can choose the wrong magnetic order, or give one to a crystal that really has none."], "caution": "The crystal's structure or ground state is in some doubt; see the notes after the results.", "structure": {"cell": {"a": 6.463, "b": 7.086, "c": 9.871, "beta": 114.56}, "sites": [["Rb", "2e", 0.1416, 0.25, 0.4087], ["Mn", "2e", 0.7165, 0.25, 0.7881], ["In", "2e", 0.3719, 0.25, 1.0275], ["Cl", "2e", 0.9325, 0.25, 0.0512], ["Cl", "2e", 0.9648, 0.25, 0.6714], ["Cl", "4f", 0.5219, 0.0159, 0.2961]], "relaxed_in": "r²SCAN+U+rVV10 (U = 1.7 eV on Mn)", "starting_structure": "a calculated one from the Alexandria database"}, "values": {"mean_charges_e": {"Rb": 0.88, "Mn": 1.39, "In": 0.77, "Cl": -0.76}, "mean_basin_volumes_Å3": {"Rb": 28.7, "Mn": 13.3, "In": 30.9, "Cl": 33.2}}, "ground_state": {"method": "r²SCAN+U+rVV10", "program": "our DFT code", "energy_above_hull_meV_per_atom": 61, "magnetic_order": "antiferromagnetic"}, "notes_on_the_results": {"notes": ["The remaining notes are on the crystal's structure and ground state.", "The crystal's relaxation moved far from the starting structure."]}, "run_times": {"this_property": ["Our DFT code, r²SCAN+U+rVV10 single point with Bader charges (14 atoms, 90 k-points, spin-polarised): 35 s on 16 vCPUs (AMD EPYC)."]}}